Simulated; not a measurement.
{"formula": "Ga4Sb3As", "space_group": "P-43m", "property": "point defect", "of": {"defect": "As on Ga's site"}, "method": {"name": "r²SCAN+rVV10 supercell at one k-point, searched from several starting structures in PBEsol, corrected for its size, and set against HSE06's band edges", "program": "VASP 6.6.1, with our DFT code for the band edges and the permittivity, and pydefect 0.10.1 for the correction", "known_error": "This sort of defect wasn't checked systematically, but donors' levels deeper than 0.1 eV were 0.4 eV from measured ones on average, and anion vacancies' 0.6 eV; formation energies were 0.5 eV off for Schottky and Frenkel pairs, nearly all in halides, and a like calculation of neutral oxygen vacancies was 0.8 eV off."}, "notes": ["Charges from +2 to 0 were calculated, in a supercell of 48 atoms whose images lie 10.4 Å apart. There, at one mean-value k-point, away from Γ, VASP relaxed nine defect structures with PBEsol, and then, with r²SCAN+rVV10, the best at each charge that the defect held. A relaxation stops, often at its first step in the second functional, once it is predicted to gain under 4 meV more in the first or 8 meV in the second, and that gain is counted. One that runs out of steps may have up to 50 meV left. The size correction (after Kumagai and Oba) uses a static permittivity of 14.5, from our DFT code's perturbation theory with r²SCAN. That functional gives this crystal a direct gap of only 0.37 eV, so the permittivity is a rough one, from a coarse k-mesh that avoids the points of high symmetry.", "Only the nearest neighbours are listed, so longer bonds may be left out.", "The remaining notes are on the crystal's structure and ground state.", "With spin–orbit coupling a gap in r²SCAN+rVV10 is usually too narrow, so it needn't be nearer the real one than the gap without."], "caution": "Some of these results are doubtful; see the notes after them.", "values": {"host_band_gap_eV": 0.47, "stable_charges": [1, 0], "further_charges_may_be_stable": true, "transition_levels": [{"charges": "+1/0", "above_valence_band_eV": 0.29, "below_conduction_band_eV": 0.18}], "formation_energy_with_fermi_level_at_valence_band_top_eV": {"+2": 1.54, "+1": 1.49, "0": 1.77}, "formation_energy_with_fermi_level_in_mid_gap_eV": 1.72, "growth_for_these_energies": {"favours_the_defect": "most", "chemical_potentials_from_elements_at_0_K_eV": {"As": -0.47, "Ga": -0.41}, "in_equilibrium_with": ["the phases into which the crystal would decompose, in its place", "elemental Sb", "solid GaAs from the Materials Project"]}, "opposite_growth": {"chemical_potentials_from_elements_at_0_K_eV": {"As": -0.88, "Ga": 0.0}, "in_equilibrium_with": ["the phases into which the crystal would decompose, in its place", "elemental Ga", "solid GaSb from the Materials Project"], "adds_to_formation_energy_eV": 0.83}, "unpaired_electrons": {"+1": 1, "0": 0}, "capture_of_a_carrier": {"charge_before": 0, "captures": "hole", "zero_phonon_line_eV": 0.29, "relaxation_energy_eV": 0.06, "mean_phonon_energy_meV": null, "huang_rhys_factor": null, "classical_barrier_to_nonradiative_capture_eV": null, "emission_peak_if_radiative_eV": 0.22, "emission_width_at_300_K_eV": 0.14}}, "structure": {"cell": {"a": 5.993}, "sites": [["Ga", "4e", 0.241, 0.241, 0.241], ["Sb", "3c", 0, 0.5, 0.5], ["As", "1a", 0, 0, 0]], "relaxed_in": "r²SCAN+rVV10", "starting_structure": "an ordered model of a disordered alloy, made by putting other elements into a structure from the Materials Project or the Crystallography Open Database and relaxing it with the learned potential PET-OMat"}, "ground_state": {"method": "r²SCAN+rVV10", "program": "our DFT code", "energy_above_hull_meV_per_atom": 24, "magnetic_order": "none"}, "notes_on_the_results": {"notes": ["Aligned by the mean electrostatic potential, HSE06's valence-band top lies 0.14 eV below r²SCAN+rVV10's, and its conduction-band bottom 0.23 eV above r²SCAN+rVV10's, whose gap is 0.10 eV with the supercell's settings. Spin–orbit coupling is left out, and may narrow that gap by up to a few tenths of an eV. Unless it is said below, a deep level stays put while those edges move, so its depth changes by that edge's shift.", "At a charge of +1, with one unpaired electron, it has 1 As at 2.66 Å and 3 Sb at 2.69 Å, where Ga had 1 As at 2.50 Å and 3 Sb at 2.63 Å. At a charge of 0, it has 3 Sb at 2.70 Å and 1 As at 2.74 Å, where Ga had 1 As at 2.50 Å and 3 Sb at 2.63 Å.", "These energies put the crystal 24 meV per atom above its competing phases of other formulas, which is within the functional's error, so it is taken as level with them, which narrows the chemical potentials' range or fixes them.", "At a charge of 0 the defect can capture a hole from the valence-band top, which frees 0.29 eV. The atoms then move, by 2.4 amu^½ Å in mass-weighted distance, and give 0.06 eV to phonons, so the emission peaks at 0.22 eV. They relax too little within the cell for the phonons' energy to be told from noise, but by a classical estimate the band is 0.14 eV wide at half its height at 300 K. As it came, that energy is 20 meV, for a Huang–Rhys factor of 3.3, which is only for information. The two states' parabolas cross 0.19 eV up, which is the classical barrier to capture without light. Any error in HSE06's gap passes into these energies. With so little relaxation the barrier can't be told from noise either. In our tests in GaN, this method's emission peaks were 0.15 to 0.9 eV too low.", "No run was made at a negative charge, since the search stops where PBEsol shows no level of the defect's own for more electrons, so such a state isn't ruled out.", "The remaining notes are on the crystal's structure and ground state.", "In r²SCAN+rVV10, a gap as narrow as this crystal's is often half the real one, or less."]}, "run_times": {"this_property": ["Our DFT code, r²SCAN single point, 2 runs (8 atoms): 6 s (54 k-points) and 9 s (256 k-points) on 4 vCPUs (AMD EPYC).", "Our DFT code, r²SCAN single point with band energies, 4 runs (8 atoms): from 7 s (108 k-points, bands at 3 k-points) to 15 s (108 k-points, bands at 51 k-points) on 4 vCPUs (AMD EPYC), summing to 39 s.", "Our DFT code, HSE06 single point with band energies, 2 runs (8 atoms, 5×5×5 k-mesh): 58 s (bands at 3 k-points) and 59 s (bands at 1 k-point) on 16 vCPUs (AMD EPYC).", "Our DFT code, r²SCAN DFPT permittivity and Born charges with their ground state (8 atoms, 54 k-points): 1.9 min on 4 vCPUs (AMD EPYC).", "Our DFT code, r²SCAN DFPT Γ-point phonons with their ground state (8 atoms, 54 k-points): 10 min on 4 vCPUs (AMD EPYC).", "pydefect, finite-size charge corrections, 8 runs: 2 s each on 4 vCPUs (Intel Xeon), summing to 16 s.", "Its runs, timed or not, include those on the perfect crystal, and any on an element, but not those behind its hull of competing phases."]}}